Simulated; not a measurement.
{"material": "amorphous Si₅₆Mg₂₅Al₁₀La₉ oxide", "family": "silicate, aluminate and oxynitride glasses", "design": {"Al": 10, "Mg": 25, "Sr": 0, "La": 9, "Y": 0, "Sc": 0, "Ta": 0, "Ti": 0, "nitrogen": 0}, "nominal_atomic_percent": {"Si": 21.09, "Mg": 9.42, "Al": 3.77, "La": 3.39, "O": 62.34}, "method": "A learned potential (a NEP fitted to r²SCAN) cooled 16 melts of about 400 atoms from 3860 K at 7 K/ps in LAMMPS. Anions were kept from pairing in the melts, and any percentage of N in the name is of the anions. The densities and neighbours are the potential's, at 300 K, over the 16 that stayed amorphous. The mean coordination counts the anions around a cation, which lie within 2.4 Å of Al, 3.2 Å of La, 2.7 Å of Mg and 2.1 Å of Si. The neighbours are counted in the same way. The rest are means over small cells, which the potential quenched faster. r²SCAN in the DFT code relaxed the atoms without spin, in a cell whose volume the potential had set, and HSE06 was run on the result. A gap lies between a cell's highest filled and lowest empty levels at Γ, so tail and defect states count. The formation energy is from the elements' crystals and O₂ and N₂ molecules, with no correction. The quench is many orders of magnitude faster than any real melt's, and the glass has no hydrogen or pores, so a deposited film may be denser or lighter. This composition may crystallise or unmix when it is really melted.", "check_against_measurements": {"summary": "This method's density was compared with 56 measurements on bulk silicate, aluminate and oxynitride glasses, of which 23 were new after the potential's last refit. It was 4% low on average and 11% low at worst, in the only glass with Ta, and a change between two glasses was off by 3.7% (root mean square). Only one glass had Ti, and every one with nitrogen also had Mg, Sr, Sc, Y or La. The number density is the same quantity over the known mean mass, so it has the same errors. No deposited film was compared, and nor was any gap, formation energy or coordination number.", "properties": {"density": {"bar": "met", "least_change_taken_as_resolved": "8%"}, "number density": {"bar": "met", "least_change_taken_as_resolved": "8%"}}}, "density_g_per_cm3": {"mean": 2.919, "standard_error": 0.011}, "atoms_per_nm3": {"mean": 73.514, "standard_error": 0.245}, "mean_coordination": {"mean": 4.479, "standard_error": 0.008}, "formation_energy_ev_per_atom": {"mean": -3.014, "standard_error": 0.004}, "r2scan_gap_ev": {"mean": 4.326, "standard_error": 0.129}, "hse06_gap_ev": {"mean": 5.458, "standard_error": 0.13}, "each_glass_density_g_per_cm3": [2.912, 2.986, 2.945, 2.864, 2.847, 2.952, 2.852, 2.898, 2.894, 2.955, 2.926, 2.919, 2.959, 2.921, 2.972, 2.894], "neighbours": {"Al": {"O": {"number": 4.17, "distance_angstrom": 1.784}}, "La": {"O": {"number": 7.111, "distance_angstrom": 2.585}}, "Mg": {"O": {"number": 4.726, "distance_angstrom": 2.082}}, "Si": {"O": {"number": 4.001, "distance_angstrom": 1.632}}}, "small_cells": {"asked": 6, "relaxed": 6, "with_hse06": 6, "whose_relaxation_ended_early": 0, "with_crystalline_order": 0}, "run_times": ["a learned potential's quench at 7 K/ps in LAMMPS, 4 melts to a run, 4 runs (398 to 401 atoms): 4,650 to 4,808 s each on 4 vCPUs (AMD EPYC).", "a learned potential's quench of 6 small cells in LAMMPS (80 atoms): 355 s on 4 vCPUs (AMD EPYC).", "r²SCAN relaxation, 6 runs (80 to 82 atoms): 48 to 117 s each on 16 vCPUs (Intel Xeon).", "r²SCAN single point, 6 runs (80 to 82 atoms): 7 to 21 s each on 16 vCPUs (AMD EPYC, Intel Xeon).", "HSE06 single point, 6 runs (80 to 82 atoms): 11 to 25 s each on 16 vCPUs (AMD EPYC, Intel Xeon)."]}